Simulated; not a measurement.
{"formula": "Ba2GeO4", "space_group": "P2_1/c", "property": "point defect", "of": {"defect": "Cl on O's site", "site": ["O", "4e", 0.299, 0.5074, 0.073]}, "method": {"name": "DD-RSH-CAM supercell at one k-point, with the atoms held where r²SCAN left them after a search in PBEsol, and corrected for its size", "program": "VASP 6.6.1, with our DFT code for the band gap and the permittivities, and pydefect 0.10.1 for the correction", "known_error": "Seventeen donors' levels were 0.19 eV from measured ones on average, but the six deeper than 0.1 eV were 0.4 off and the worst 1.7."}, "notes": ["Only the nearest neighbours are listed, so longer bonds may be left out.", "In our tests on nine oxides of Zn, Cd or main-group metals, DD-RSH-CAM's gap was always wider than the measured one, by 0.7 eV on average. So this gap may be too wide, and levels may lie nearer one edge or both than is given.", "The remaining notes are on the crystal's structure and ground state.", "The gap in r²SCAN is typically 20 to 30% too narrow, by our tests."], "caution": "Some of these results are doubtful; see the notes after them.", "values": {"host_band_gap_eV": 7.56, "stable_charges": [1, -1], "transition_levels": [{"charges": "+1/-1", "above_valence_band_eV": 5.54, "below_conduction_band_eV": 2.02}]}, "structure": {"cell": {"a": 6.01, "b": 7.61, "c": 11.832, "beta": 118.13}, "sites": [["Ba", "4e", 0.0355, -0.0012, 0.3028], ["Ba", "4e", 0.3192, 0.658, 0.5793], ["Ge", "4e", 0.336, 0.2209, 0.5805], ["O", "4e", 0.1459, 0.1805, 0.1399], ["O", "4e", 0.231, 0.1826, 0.9269], ["O", "4e", 0.299, 0.5074, 0.073], ["O", "4e", 0.3457, 0.7222, 0.3249]], "relaxed_in": "r²SCAN", "starting_structure": "a calculated one from the Alexandria database"}, "ground_state": {"method": "r²SCAN", "program": "our DFT code", "energy_above_hull_meV_per_atom": 0, "magnetic_order": "none"}, "notes_on_the_results": {"notes": ["Charges from +1 to −1 were calculated, in a supercell of 56 atoms whose images lie 9.7 Å apart. There, at one mean-value k-point, away from Γ, VASP relaxed 13 defect structures with PBEsol, and then, with r²SCAN, the best at each charge that the defect held. A relaxation stops, often at its first step in the second functional, once it is predicted to gain under 4 meV more in the first or 8 meV in the second, and that gain is counted. One that runs out of steps may have up to 50 meV left. The size correction (after Kumagai and Oba) uses a static permittivity of 13 to 21 by axis. Of three sites it is on the one that is lowest at a charge of +1, by 0.00 and 0.10 eV in PBEsol. Its other charges were started only there, and on another site its levels may differ. Of the four sites that O has, only three were calculated.", "VASP then ran DD-RSH-CAM on three of the defect's structures and on the perfect cell, with the atoms held. Those are the states that were stable in r²SCAN or might become so, and the hybrid hasn't tested any other charge. The valence-band top is the perfect cell's highest level, moved by r²SCAN's step from its k-point to the true top, and the gap of 7.6 eV is DD-RSH-CAM's by our DFT code. DD-RSH-CAM's share of exact exchange falls from 100% at short range to 29% at long range, which is the inverse of the crystal's electronic permittivity, and is half way between at 0.3 Å.", "As the Fermi level rises through the gap, the defect's charge goes from +1 to −1. (+1/−1) lies 5.54 eV above the valence-band top and 2.02 eV below the conduction-band bottom. It takes more than one electron at once (negative U), and there the charge 0 lies 0.21 eV higher.", "Counting from the valence-band top, the study from r²SCAN's energies, in HSE06's gap of 5.8 eV, has (+1/−1) at 4.17 eV. That puts (+1/−1) 1.66 eV below HSE06's conduction-band bottom.", "At a charge of +1, it has 1 Ge at 2.21 Å and 2 Ba at 2.86 to 3.18 Å, where O had 1 Ge at 1.75 Å and 2 Ba at 2.55 to 3.00 Å, and lies 0.5 Å off the site. At a charge of −1, it has 2 Ge at 2.68 to 3.10 Å, 4 Ba at 2.79 to 3.10 Å and 3 O at 2.81 to 3.12 Å, where O had 1 Ge at 1.75 Å, 2 Ba at 2.55 to 3.00 Å and 1 O at 2.88 Å, and lies 1.2 Å off the site.", "At a charge of −1, DD-RSH-CAM leaves a force of 1.2 eV/Å, net of any in the perfect cell, on an atom, so that state might gain up to some tenths of an eV by relaxing.", "At a charge of −1 at least one starting structure didn't settle, or rearranged the whole cell, and is left out."]}, "run_times": {"this_property": ["Our DFT code, r²SCAN DFPT permittivity and Born charges with their ground state (28 atoms, 24 k-points, further k-points of its own for the field's response): 26 s on 16 vCPUs (AMD EPYC).", "Our DFT code, RPA@r²SCAN dielectric matrix at one q-point with its ground state (28 atoms, 2 k-points, 1,991 empty bands, 150 eV screening cutoff): 1.7 min on 16 vCPUs (Intel Xeon).", "Our DFT code, DD-RSH-CAM single point (28 atoms, 12 k-points): 86 s on 16 vCPUs (Intel Xeon).", "Our DFT code, DD-RSH-CAM's screened stand-in single point with band energies (28 atoms, 12 k-points, bands at 1 k-point): 2.1 min on 16 vCPUs (Intel Xeon).", "Our DFT code, r²SCAN single point (28 atoms, 24 k-points): 15 s on 4 vCPUs (AMD EPYC).", "Our DFT code, HSE06 single point with band energies (28 atoms, 12 k-points, bands at 1 k-point): 2.2 min on 16 vCPUs (AMD EPYC).", "Our DFT code, r²SCAN single point with band energies (28 atoms, 40 k-points, bands at 4 k-points): 11 s on 16 vCPUs (AMD EPYC).", "Our DFT code, r²SCAN DFPT Γ-point phonons, permittivity and Born charges with their ground state (28 atoms, 24 k-points, further k-points of its own for the field's response): 2.0 min on 16 vCPUs (AMD EPYC).", "pydefect, finite-size charge corrections, 14 runs: 2 s each on 4 vCPUs, summing to 28 s.", "Its runs, timed or not, include those on the perfect crystal, and the semilocal search for the defect's structures."]}}